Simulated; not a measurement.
{"formula": "K5As4", "space_group": "C2/m", "property": "relaxed structure and formation energy", "method": {"name": "r²SCAN+rVV10", "program": "dft"}, "notes": ["A learned potential took the relaxation's first steps, and DFT finished it. No distortion of lower symmetry was looked for, except any that an order of spins or orbitals brings, so the crystal may be unstable against one.", "The hull is built from a list of measured and predicted phases of these elements, in the same method. Most of those were relaxed by a learned potential and then loosely by DFT, which in a few left the potential's cell as it was.", "The states at the Fermi level are averaged over about 0.1 eV.", "A label such as K1 counts that element's sites, in the structure's order.", "The formation energy is relative to bcc K and grey As."], "values": {"formation_energy_eV_per_atom": -0.586, "energy_above_hull_meV_per_atom": 0, "cohesive_energy_eV_per_atom": 2.46, "band_gap_eV": 0.0, "states_at_fermi_level_per_eV_per_atom": 0.2, "unenhanced_sommerfeld_coefficient_mJ_per_K2_per_mol_of_atoms": 0.47, "density_g_per_cm3": 2.91, "volume_Å3_per_atom": 31.43, "magnetic_order": "none", "dimensions_of_bonding": 3, "is_polar": false, "nearest_neighbours_Å": {"As–As": 2.41, "K–As": 3.39}, "neighbours": {"K1": "4 As at 3.39 Å [KAs₄ square, angles 81 to 99°]", "K2": "7 As (4 at 3.39, 1 at 3.44 and 2 at 3.47 Å)", "K3": "6 As at 3.43 to 3.53 Å", "As1": "2 As at 2.41 and 2.47 Å (110° apart) and 7 K (2 at 3.39, 3 at 3.44 and 2 at 3.47 Å)", "As2": "1 As at 2.41 Å and 8 K at 3.39 to 3.53 Å"}, "shortest_distances_of_other_pairs_Å": {"K–K": 3.76}, "lowest_mixture_of_other_formulas": [{"formula": "K4As3", "space_group": "Cmcm", "share_of_atoms": 0.778, "formation_energy_eV_per_atom": -0.571, "structure_is_by_analogy": true}, {"formula": "KAs", "space_group": "P2_12_12_1", "share_of_atoms": 0.222, "formation_energy_eV_per_atom": -0.592, "structure_is_from": "the Materials Project"}], "energy_above_that_mixture_meV_per_atom": -10}, "measured": ["Measured: formation enthalpy -452.7 kJ/mol, or -0.5213 eV/atom (298 K).", "Measured: formation enthalpy -452.7 kJ/mol (298 K)."], "structure": {"cell": {"a": 11.533, "b": 5.152, "c": 10.353, "beta": 113.12}, "sites": [["K", "2a", 0, 0, 0], ["K", "4i", 0.1073, 0, 0.3997], ["K", "4i", 0.2474, 0, 0.8319], ["As", "4i", 0.4026, 0, 0.3921], ["As", "4i", 0.4559, 0, 0.1887]], "relaxed_in": "r²SCAN+rVV10", "before_relaxation": {"source": "a calculated one from the Materials Project", "space_group": "Cm", "cell": {"a": 11.669, "b": 5.184, "c": 10.413, "beta": 112.74}, "sites": [["K", "2a", 0, 0, 0], ["K", "2a", 0.1014, 0, 0.3964], ["K", "2a", 0.2143, 0, 0.7981], ["K", "2a", 0.3521, 0, 0.2308], ["K", "2a", 0.8593, 0, 0.5683], ["As", "2a", 0.5111, 0, 0.7924], ["As", "2a", 0.5632, 0, 0.5887], ["As", "2a", 0.6505, 0, 0.2101], ["As", "2a", 0.7035, 0, 0.0069]]}}, "notes_on_the_results": {"notes": ["The crystal's relaxation began in space group Cm with 9 atoms in the primitive cell, and ended within 0.03 Å of the higher symmetry of space group C2/m.", "Learned potentials relaxed some other structures of this formula and put them higher, and DFT didn't calculate them. The nearest is in space group P-1, and is estimated to lie about 60 meV per atom higher.", "The relaxed crystal is itself among the listed phases, one built by analogy with a form of K₅Sb₄.", "No lower state came from starting with parallel or opposed spins."], "on_the_method": {"known_error": "On compounds with a large volume per atom in our tests, it missed measured formation enthalpies by 0.06 eV per atom and volumes by 1.7% on average. Its competing phases and elements may have used any of our builds. Put on one zero, their energies agreed within 0.13 meV per atom in nine of ten, but about one magnetic run in fifty ended in another state."}}, "run_times": {"relaxation_and_ground_state": ["r²SCAN+rVV10 single point, 7 runs (9 atoms): from 9 s (128 k-points, light settings) to 38 s (120 k-points, spin-polarised, light settings) on 4 vCPUs, summing to 2.1 min.", "r²SCAN+rVV10 single point, 4 runs (18 atoms, spin-polarised, light settings): from 10 s (64 k-points) to 18 s (60 k-points) on 16 vCPUs, summing to 50 s.", "r²SCAN+rVV10 relaxation (9 atoms, 144 k-points, 7 steps): 14 s on 16 vCPUs (AMD EPYC).", "r²SCAN+rVV10 relaxation (9 atoms, 320 k-points, 2 steps): 3 s on one H100 GPU.", "r²SCAN+rVV10 single point with band energies (9 atoms, 192 k-points, bands at 252 k-points): 18 s on 16 vCPUs (AMD EPYC 9R45).", "Together these used 30 vCPU-minutes and 3 s of an H100."]}}